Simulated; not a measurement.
{"formula": "La2NiSnO6", "space_group": "P2_1/c", "property": "electronic permittivity and Born charges", "method": {"name": "HSE06 perturbation theory, with the ions held, on the structure from r²SCAN+U (U = 2.4 eV on Ni), in its magnetic order and averaged over that order's domains", "program": "dft", "known_error": "In our tests of HSE06 on 15 magnetic insulators, beside four in which it gave no value or didn't finish, the electronic permittivity was typically 6% from the measured one, and no crystal's mean error was much over 10%, except in two compounds of Eu, whose values were 20 and 51% too high."}, "notes": ["The indices and the reflectance, at normal incidence, hold well below the gap and above the vibrations, and the polarisability is by Clausius and Mossotti's relation. A single permittivity is a mean over directions, and the single index and the reflectance follow from the mean electronic permittivity. The principal indices are listed lowest first, and the birefringence is their spread.", "Tensors have x along a and y in the plane of a and b, and a Born tensor is that of the atom at its site's listed position, with a row for each direction of the field. An element's sites are numbered in the structure's order.", "The structure's stability wasn't tested in HSE06.", "The values leave out spin–orbit coupling.", "The remaining notes are on the crystal's structure and ground state.", "In our tests on oxides of divalent Mn or Ni, the gap in r²SCAN with a U was mostly too narrow, by up to 1.8 eV.", "r²SCAN+U can choose the wrong magnetic order, or give one to a crystal that really has none."], "structure": {"cell": {"a": 5.632, "b": 5.738, "c": 9.773, "beta": 124.9}, "sites": [["La", "4e", 0.238, 0.0449, 0.7493], ["Ni", "2a", 0, 0, 0], ["Sn", "2d", 0.5, 0, 0.5], ["O", "4e", 0.1593, 0.2043, 0.4516], ["O", "4e", 0.2471, 0.7087, 0.4502], ["O", "4e", 0.3439, 0.0269, 0.2516]], "relaxed_in": "r²SCAN+U (U = 2.4 eV on Ni)", "starting_structure": "a calculated one from the Alexandria database"}, "values": {"electronic_permittivity": 4.33, "refractive_index": 2.08, "principal_refractive_indices": [2.068, 2.082, 2.095], "birefringence": 0.028, "reflectance_below_the_gap": 0.123, "electronic_polarisability_Å3_per_formula_unit": 16.3, "electronic_permittivity_tensor": [[4.39, 0, 0.01], [0, 4.33, 0], [0.01, 0, 4.28]], "born_charges_e": [{"site": "La", "mean": 4.18, "tensor": [[4.35, 0.29, 0.06], [0.13, 4.18, -0.03], [-0.05, 0.03, 3.99]]}, {"site": "Ni", "mean": 2.14, "tensor": [[2.14, 0.08, -0.07], [0.03, 2.15, 0.07], [0.01, 0.04, 2.15]]}, {"site": "Sn", "mean": 4.06, "tensor": [[4.06, 0.07, 0.04], [0.16, 4.04, -0.14], [0.16, -0.05, 4.09]]}, {"site": "O1", "mean": -2.42, "tensor": [[-2.5, 0.1, -0.02], [0.12, -2.48, -0.06], [-0.04, -0.11, -2.26]]}, {"site": "O2", "mean": -2.43, "tensor": [[-2.39, -0.13, -0.11], [-0.15, -2.64, -0.21], [-0.08, -0.23, -2.26]]}, {"site": "O3", "mean": -2.44, "tensor": [[-2.57, 0.32, 0.09], [0.29, -2.16, 0.04], [0.09, 0.06, -2.59]]}]}, "ground_state": {"method": "r²SCAN+U", "program": "dft", "energy_above_hull_meV_per_atom": 4, "magnetic_order": "antiferromagnetic"}, "run_times": {"this_property": ["HSE06 single point (40 atoms, 8 k-points, spin-polarised): 88 s on 16 vCPUs (AMD EPYC).", "HSE06 DFPT permittivity and Born charges with their ground state (40 atoms, 8 k-points, further k-points of its own for the field's response, spin-polarised): 19 min on 32 vCPUs (AMD EPYC).", "Together these used 10 vCPU-hours."]}}